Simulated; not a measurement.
{"formula": "Ba5Ta4O15", "space_group": "P-3m1", "property": "relaxed structure and ground state", "method": {"name": "r²SCAN", "program": "dft", "spin_orbit_shift_from": {"band gap": "r²SCAN+SOC", "formation energy": "r²SCAN+SOC"}, "in_general": "The crystal is relaxed with density functional theory in a plane-wave PAW code, using r²SCAN, a meta-GGA functional, with spin. DFT starts from a learned potential's guess (PET-MAD or PET-OMat) where that lies near the starting structure, and from the starting structure too where the guess goes far. A few collinear magnetic orders are tried wherever a moment survives, and the relaxation keeps the starting symmetry unless such an order lowers it. All this is at 0 K, for perfectly ordered crystals, without zero-point energy, spin–orbit coupling, a Hubbard U or long-range dispersion forces."}, "structure": {"cell": {"a": 5.8, "c": 11.849}, "sites": [["Ba", "1a", 0, 0, 0], ["Ba", "2d", "1/3", "2/3", 0.2114], ["Ba", "2d", "1/3", "2/3", 0.5679], ["Ta", "2c", 0, 0, 0.3137], ["Ta", "2d", "1/3", "2/3", 0.8962], ["O", "3e", 0.5, 0, 0], ["O", "6i", 0.1633, 0.8367, 0.3859], ["O", "6i", 0.1689, 0.8311, 0.8093]], "relaxed_in": "r²SCAN", "starting_structure": "a measured one from the Crystallography Open Database", "before_relaxation": {"space_group": "P-3m1", "cell": {"a": 5.789, "c": 11.82}, "sites": [["Ba", "1a", 0, 0, 0], ["Ba", "2d", "1/3", "2/3", 0.2128], ["Ba", "2d", "1/3", "2/3", 0.5696], ["Ta", "2c", 0, 0, 0.3141], ["Ta", "2d", "1/3", "2/3", 0.8971], ["O", "3e", 0.5, 0, 0], ["O", "6i", 0.1641, 0.8359, 0.3841], ["O", "6i", 0.1679, 0.8321, 0.8078]]}}, "values": {"volume_Å3_per_atom": 14.38, "density_g_per_cm3": 7.94, "formation_energy_eV_per_atom": -3.315, "cohesive_energy_eV_per_atom": 6.84, "band_gap_eV": 3.62, "least_direct_gap_eV": 3.64, "formation_energy_with_spin_orbit_eV_per_atom": -3.313, "band_gap_with_spin_orbit_eV": 3.51, "magnetic_order": "none"}, "measured": ["Measured at 298 K: a = 5.789 Å and c = 11.820 Å (Hojamberdiev et al., Dalton Transactions, 2016; COD 7039792). The relaxed volume is 0.6% larger. In the measured cell, the relaxed fractional coordinates put every atom within 0.03 Å of its measured place."], "notes_on_the_results": {"notes": ["Relaxed Ba₅Ta₄O₁₅: space group P-3m1, 24 atoms in the primitive cell, 14.38 Å³ per atom, 7.94 g/cm³", "Neighbours: Ba1 and Ba2 have 12 O at 2.68 to 3.01 Å [BaO₁₂ cuboctahedron]. Ba3 has 12 O (3 at 2.75, 6 at 2.95 and 3 at 3.30 Å) [BaO₁₂ anticuboctahedron]. Ta1 has 6 O (3 at 1.85 and 3 at 2.24 Å) [TaO₆ octahedron, uneven bonds, angles 82 to 100°]. Ta2 has 6 O (3 at 1.95 and 3 at 2.08 Å) [TaO₆ octahedron, angles 88 to 95°]. O1 has 2 Ta at 2.08 Å (180° apart) and 4 Ba (2 at 2.90 and 2 at 3.01 Å). O2 has 1 Ta at 1.85 Å and 4 Ba (1 at 2.68, 1 at 2.75 and 2 at 2.95 Å). O3 has 2 Ta at 1.95 and 2.24 Å (171° apart) and 4 Ba (1 at 2.83, 2 at 2.91 and 1 at 3.30 Å). The shortest Ba–Ta distance is 3.56 Å and Ba–Ba 3.72 Å.", "Formation energy: −3.315 eV per atom, from bcc Ba (space group Im-3m), bcc Ta (space group Im-3m) and O₂ molecules.", "Magnetism: no moments survive from a start with parallel spins.", "Band gap (r²SCAN): 3.62 eV, indirect, from A to Γ. At their nearest, the two edges' k-points lie 0.27 Å⁻¹ apart. The least direct gap is 3.64 eV, at A.", "Band gap in r²SCAN, with spin–orbit coupling: 3.51 eV, against 3.62 eV without it. With it the least direct gap is 3.52 eV.", "In r²SCAN the coupling raises the formation energy by 0.002 eV per atom, to −3.313."]}, "run_times": {"this_calculation": ["r²SCAN single point, 2 runs (24 atoms, 36 k-points): 21 s and 33 s (spin-polarised) on 4 vCPUs.", "r²SCAN single point (24 atoms, 196 k-points): 16 s on 16 vCPUs (Intel Xeon).", "r²SCAN relaxation (24 atoms, 36 k-points, 7 steps): 24 s on 16 vCPUs (AMD EPYC).", "r²SCAN single point with band energies (24 atoms, 36 k-points, bands at 46 k-points): 19 s on 16 vCPUs (Intel Xeon).", "r²SCAN single point with band energies (24 atoms, 36 k-points, bands at 9 k-points): 32 s on 4 vCPUs (Intel Xeon).", "r²SCAN+SOC single point with band energies, 2 runs (24 atoms, 36 k-points): 1.8 min (bands at 10 k-points) and 5.9 min (with a search for the band edges over many further k-points) on 16 vCPUs.", "Together these used 2.4 vCPU-hours."]}}